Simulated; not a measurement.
{"material": "Pm-3m SrTiO₃(110), distorted by relaxation, on Fm-3m NiSi₂(110)", "what": "A dielectric film's permittivity, and the inverse capacitance of its ideal interface, calculated in r²SCAN+rVV10", "check_against_measurements": "The interface capacitance from this method failed its check against measurements, so it is only an ideal, abrupt interface's and shouldn't be taken for a real device's. On six measured capacitors it did worse than guessing, being about 60 m²/F too low for two of amorphous Al₂O₃, for which sapphire stood in, and from 7 too low to 9 too high for the others. The permittivities were far better than guessing, but also missed the bars that were set beforehand: the static one through a few crystals with soft modes, and the electronic one narrowly.", "cell": {"method": "Both lattices are from r²SCAN+rVV10 in VASP, and the electrode is strained to fit the film. This is the pair's smallest fit, whose faces needn't be those that would grow. The learned potential PET-MAD, with D3's dispersion, relaxed 32 placings and chose the endings and how the two lie. r²SCAN+rVV10 in our DFT code then relaxed the stack to 0.01 eV/Å, within any symmetry that it nearly had, and with the electrode's last 3 Å held where that potential left it. The DFT runs have no spin. It wasn't searched for unstable modes, and nothing tests whether the two would react.", "film": {"bulk_lattice_lengths_A": [3.902, 3.902, 3.902], "atoms": 40, "thickness_between_outer_atoms_A": 21.5, "plane_at_the_interface_before_relaxing": "1 O"}, "electrode": {"bulk_lattice_lengths_A": [5.375, 5.375, 5.375], "atoms": 15, "thickness_between_outer_atoms_A": 7.5, "plane_at_the_interface_before_relaxing": "1 Ni and 2 Si", "strain_in_the_plane": "+2.7% and +2.7%"}, "shortest_distance_across": "1.65 Å, from the electrode's Si to the film's O"}, "warnings": ["Some of these results are doubtful; see the notes after them."], "with_frozen_ions": {"method": "r²SCAN+rVV10, with electrons and then holes drawn in by a charged sheet over the film. The ions are frozen.", "program": "our DFT code", "no_value": "The gate changed the filling of the film's own levels by more than our limit, which is 2% of the added carriers, with both electrons and holes. That says nothing of a real stack's leakage, since this functional's gaps are too narrow and the levels may belong to the film's cut faces."}, "bulk_crystal": {"method": "The dielectric response of the film's bulk crystal in r²SCAN+rVV10, along the film's normal, at 0 K and in a fixed cell", "program": "our DFT code", "known_error": "Against measurements, the electronic value was 5% too high on average (41 crystals). The static one was a median of 5% off (43), but up to 60% too high where a mode is soft, and over three times too high in rutile.", "why_null": "The crystal has an unstable mode at 0 K, and so no static permittivity.", "pressure_at_this_lattice_GPa": -0.8, "static_permittivity": null, "electronic_permittivity": 5.65}, "structure": {"about": "As relaxed above. The first 40 atoms are the film's.", "cell_in_the_plane_A": [[3.902, 0.0], [0.0, 5.518]], "symbols": "O Sr Ti O O O Sr Ti O O O Sr Ti O O O Sr Ti O O O Sr Ti O O O Sr Ti O O O Sr Ti O O O Sr Ti O O Ni Si Si Ni Si Si Ni Si Si Ni Si Si Ni Si Si", "positions_A": "2.00 1.73 36.48; 0.05 2.90 35.46; 2.00 0.34 35.43; 0.05 5.45 35.54; 2.00 4.01 34.25; 2.00 1.26 33.88; 0.05 0.13 32.65; 2.00 2.95 32.72; 3.95 2.82 32.70; 2.00 1.56 31.20; 2.00 4.32 31.43; 0.05 2.89 29.95; 2.00 0.16 29.94; 0.05 0.07 29.93; 2.00 4.14 28.64; 2.00 1.38 28.46; 0.05 0.11 27.19; 2.00 2.88 27.20; 0.05 2.85 27.17; 2.00 1.55 25.71; 2.00 4.30 25.87; 0.05 2.87 24.46; 2.00 0.11 24.46; 0.05 0.09 24.41; 2.00 4.15 23.11; 2.00 1.39 22.94; 0.05 0.09 21.71; 2.00 2.86 21.72; 0.05 2.85 21.65; 2.00 1.57 20.15; 1.99 4.33 20.36; 3.96 2.86 18.97; 2.00 5.62 18.97; 0.04 0.09 18.89; 1.99 4.07 17.65; 1.99 1.27 17.32; 3.95 5.54 16.25; 2.05 2.85 16.25; 0.03 2.76 16.22; 1.99 4.40 14.99; 0.04 0.49 6.13; 1.99 4.58 6.00; 1.99 1.92 6.00; 1.98 3.25 8.00; 0.03 1.91 7.87; 0.03 4.59 7.86; 0.03 0.49 9.77; 1.98 4.68 9.77; 1.98 1.84 9.79; 1.99 3.28 11.66; 0.03 2.02 11.55; 0.03 4.53 11.61; 0.03 0.56 13.16; 1.98 4.83 13.39; 1.98 1.74 13.51"}, "notes_on_the_results": {"warnings": ["In the film's middle, bonds have changed by 0.06 Å rms and the spacing by −0.2%. So it is no longer quite the named crystal."]}, "run_times": ["structure search with the learned potential PET-MAD and D3 (55 atoms): 190 s on 16 vCPUs (AMD EPYC).", "r²SCAN+rVV10 relaxation of the stack in our DFT code (55 atoms): 207 s on 16 vCPUs (AMD EPYC).", "r²SCAN+rVV10 gating of the stack with frozen ions in our DFT code, 2 runs (55 atoms): 233 to 538 s each on 16 vCPUs (AMD EPYC, Intel Xeon).", "r²SCAN+rVV10 dielectric response of the bulk crystal in our DFT code (5 atoms): 20 s on 16 vCPUs (AMD EPYC)."]}